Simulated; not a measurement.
{"formula": "AgInW2O8", "space_group": "P2/c", "property": "Seebeck coefficient against doping and temperature", "of": {"carriers": "electrons"}, "method": {"name": "Boltzmann equation at a constant relaxation time, on HSE06's bands with spin–orbit coupling, as our own script fitted them to its levels and r²SCAN's", "program": "The DFT code and BoltzTraP2 26.3.1", "known_error": "In our only tests with gaps over 1 eV in r²SCAN, on three oxides and TiCoSb, whose gaps reach 2.2 eV, it fell short of all 14 measured coefficients, typically by a third. Our checks add no k-points between the lines that a note describes, so a value can occasionally be off by several times what they show, above all where many bands cross near an edge, as in a supercell."}, "notes": ["Each mass is that of one parabolic band with as many electrons and the same conductivity or Seebeck coefficient.", "The values without an axis are for grains of all orientations side by side. In so low a symmetry the axes are the conductivity's principal ones, which are found anew at each doping and temperature.", "While one sign of carrier conducts, the coefficient depends on how the relaxation time changes with energy, and not on its length. The second set of values has scattering in proportion to the density of states, which in doped crystals missed measurements by more, nearly always falling short, and sometimes had the wrong sign.", "Doping only moves the Fermi level in the static crystal's bands, which is crude at 10²¹ per cm³. Phonon drag and polarons are left out, and whether the crystal can be so doped or so heated isn't calculated.", "The remaining notes are on the crystal's structure and ground state.", "r²SCAN puts Cu's and Ag's filled d levels too high, so such a compound's gap is typically 0.8 to 1.5 eV too narrow, and can close."], "caution": "Some of these results are doubtful; see the notes after them.", "values": {"net_doping_per_cm3": [1e+18, 1e+19, 1e+20, 1e+21], "seebeck_coefficient_microvolt_per_K": {"300 K": [-727, -529, -332, -146], "600 K": [-790, -592, -393, -196], "900 K": [-815, -617, -418, -218]}, "seebeck_coefficient_with_scattering_by_density_of_states_microvolt_per_K": {"300 K": [-676, -478, -284, -124], "600 K": [-772, -573, -376, -186], "900 K": [-811, -613, -415, -219]}, "seebeck_coefficient_by_axis_microvolt_per_K": {"best conducting": {"300 K": [-742, -544, -348, -170], "600 K": [-808, -610, -412, -212], "900 K": [-825, -627, -428, -226]}, "second": {"300 K": [-720, -522, -323, -122], "600 K": [-770, -572, -373, -175], "900 K": [-804, -606, -408, -210]}, "third": {"300 K": [-703, -504, -308, -121], "600 K": [-765, -566, -368, -172], "900 K": [-793, -594, -396, -196]}}, "conductivity_over_relaxation_time_1e18_per_ohm_m_s": {"300 K": [0.0061, 0.061, 0.6, 5.4], "600 K": [0.0048, 0.048, 0.47, 4.4], "900 K": [0.004, 0.04, 0.39, 3.7]}, "conductivity_over_relaxation_time_by_axis_1e18_per_ohm_m_s": {"best conducting": {"300 K": [0.0085, 0.085, 0.84, 8.0], "600 K": [0.0078, 0.078, 0.77, 7.6], "900 K": [0.0069, 0.069, 0.69, 6.7]}, "second": {"300 K": [0.0069, 0.069, 0.68, 5.9], "600 K": [0.0047, 0.047, 0.46, 4.1], "900 K": [0.0036, 0.036, 0.36, 3.3]}, "third": {"300 K": [0.003, 0.03, 0.29, 2.2], "600 K": [0.0019, 0.019, 0.19, 1.6], "900 K": [0.0014, 0.014, 0.14, 1.3]}}, "fermi_level_above_the_conduction_band_bottom_eV": {"300 K": [-0.16, -0.1, -0.04, 0.04], "600 K": [-0.37, -0.25, -0.13, 0.0], "900 K": [-0.6, -0.42, -0.24, -0.05]}, "conductivity_mass_in_electron_masses": {"300 K": [4.6, 4.6, 4.7, 5.2], "600 K": [5.9, 5.9, 5.9, 6.3], "900 K": [7.1, 7.1, 7.1, 7.5]}, "seebeck_mass_in_electron_masses": {"300 K": [6.1, 6.1, 6.1, 5.9], "600 K": [5.0, 5.0, 4.9, 4.6], "900 K": [4.0, 4.0, 4.0, 3.7]}, "highest_power_factor_over_relaxation_time_1e10_W_per_m_K2_s": {"300 K": 12, "600 K": 17, "900 K": 18}, "doping_at_that_power_factor_per_cm3": {"300 K": 7e+20, "600 K": 1e+21, "900 K": 1e+21}, "seebeck_coefficient_at_that_power_factor_microvolt_per_K": {"300 K": -170, "600 K": -196, "900 K": -218}, "gap_of_these_bands_eV": 3.46}, "structure": {"cell": {"a": 10.271, "b": 5.84, "c": 5.039, "beta": 90.84}, "sites": [["Ag", "2e", 0, 0.186, 0.25], ["In", "2f", 0.5, 0.1858, 0.25], ["W", "4g", 0.2597, 0.3223, 0.7549], ["O", "4g", 0.1476, 0.1319, 0.6197], ["O", "4g", 0.1714, 0.4051, 0.0622], ["O", "4g", 0.369, 0.3961, 0.4514], ["O", "4g", 0.3847, 0.1234, 0.8963]], "relaxed_in": "r²SCAN", "starting_structure": "a calculated one from the Materials Project"}, "ground_state": {"method": "r²SCAN", "program": "dft", "energy_above_hull_meV_per_atom": 0, "magnetic_order": "none"}, "notes_on_the_results": {"notes": ["The bands are r²SCAN's, corrected by a fit to HSE06's own levels at 38 k-points. Near the edges the fit misses a point that is left out of it by about 3 meV, on average.", "The bands have a gap of 3.46 eV.", "Within 0.3 eV of their bottom, the conduction bands have minima at a point near k = (0.17, 0.5, −0.25) (2 valleys) and at a point near k = (0.42, 0.33, −0.21) (2 valleys, 0.17 eV higher). Here k is in the reciprocal axes of the conventional cell. Valleys with a barrier of under 15 meV between them count as one. Where two bands cross, the interpolation can make the crossing look like a valley.", "The sums count the calculated bands' states within 1.2 eV of the band edges, with BoltzTraP2's limit on the Fermi function's argument (fd._FD_XMAX) set to 60. For the second set, our script finds the mean squared velocity at each energy in bins of 0.005 meV, on up to eight randomly shifted k-meshes.", "BoltzTraP2 interpolated the bands from 2,076 k-points that symmetry leaves distinct, and misses further points near the edges by about 1 meV. The crystal's lattice planes lie up to 10.3 Å apart, so each k-point near a band edge was put on a line of 16 across the zone, at right angles to those planes. As a check, the sums were repeated with lines of half as many, and with a Fourier series that is smoother from one line to the next, each time with other random shifts. That changes the given tables of Seebeck coefficients and conductivities by 1% or less, with a coefficient's size taken as at least 86 μV/K and at most 500.", "The highest power factor is sought among the dopings of 10¹⁷ to 10²¹ per cm³ that give the coefficient the carriers' own sign, and leave the Fermi level within 0.5 eV of the gap. At 600 and 900 K it is still rising at one of those limits."]}, "run_times": {"this_property": ["r²SCAN+SOC single point with band energies, 6 runs (24 atoms, 36 k-points): from 17 s (bands at 8 k-points) to 51 s (bands at 60 k-points) on 16 vCPUs (AMD EPYC), summing to 3.9 min.", "Gaussian-process model of a hybrid's correction to the bands, 3 runs: 2 s each on 4 vCPUs (Intel Xeon), summing to 6 s.", "HSE06+SOC single point with band energies, 5 runs (24 atoms, 18 k-points, bands at 6 k-points, light settings): 43 to 82 s each on 32 vCPUs (AMD EPYC), summing to 5.1 min.", "r²SCAN+SOC single point with band energies, 27 runs (24 atoms, 36 k-points): from 36 s to 4.5 min (both of those: bands at 69 k-points) on 16 vCPUs (Intel Xeon), summing to 52 min.", "BoltzTraP2, band interpolation and Boltzmann transport, 3 runs (24 atoms, 16 bands): from 19 s (1,044 irreducible k-points) to 43 s (2,076 irreducible k-points) on 4 vCPUs (Intel Xeon), summing to 93 s.", "BoltzTraP2, band interpolation and search for valleys (24 atoms, 16 bands, 216 irreducible k-points): 3 s on 4 vCPUs (Intel Xeon).", "Together these used 18 vCPU-hours."]}}